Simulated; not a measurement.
{"formula": "Ca3Ni4Ge4", "space_group": "I-43m", "property": "plasma frequency and Fermi velocity", "method": {"name": "r²SCAN", "program": "The DFT code and BoltzTraP2 26.3.1", "known_error": "In our tests on 28 metals, its plasma frequencies missed the measured ones by 13% in the median and were mostly too high, most of all in the magnets Fe and FeSn, at 1.7 and 2.6 times the measured."}, "notes": ["BoltzTraP2 interpolated the bands from 56 irreducible k-points. The sums over the Fermi surface are at 300 K, without spin–orbit coupling. The plasma frequency is Drude's, unscreened. All electrons are taken to have one mean free path λ, which isn't calculated. Correlations that make electrons heavier are left out."], "structure": {"cell": {"a": 7.291}, "sites": [["Ca", "6b", 0, 0.5, 0.5], ["Ni", "8c", 0.13, 0.13, 0.13], ["Ge", "8c", 0.3103, 0.3103, 0.3103]], "relaxed_in": "r²SCAN", "starting_structure": "a calculated one from the Alexandria database"}, "values": {"plasma_frequency_eV": 2.94, "rms_fermi_velocity_1e5_m_per_s": 2.88, "resistivity_times_mean_free_path_1e-16_ohm_m2": 17.9}, "ground_state": {"method": "r²SCAN", "program": "dft", "energy_above_hull_meV_per_atom": 0, "magnetic_order": "none"}, "notes_on_the_results": {"notes": ["On their own k-mesh, these sums have 0.70 states per eV and atom at the Fermi level."]}, "run_times": {"this_property": ["r²SCAN single point with band energies, 2 runs (11 atoms, 7×7×7 k-mesh): 23 s (bands at 29 k-points) and 30 s (bands at 56 k-points) on 4 vCPUs (AMD EPYC).", "r²SCAN single point with band energies (11 atoms, 7×7×7 k-mesh, bands at 320 k-points): 32 s on 16 vCPUs (AMD EPYC).", "BoltzTraP2, band interpolation and Boltzmann transport, 2 runs (11 atoms, 5 bands): 3 s (29 irreducible k-points) and 4 s (56 irreducible k-points) on 4 vCPUs (AMD EPYC).", "Together these used 13 vCPU-minutes."]}}